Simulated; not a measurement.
{"formula": "LaRh2", "space_group": "Fd-3m", "property": "relaxed structure and ground state", "method": {"name": "rev-vdW-DF2", "program": "VASP 6.6.1", "in_general": "The crystal is relaxed with density functional theory in VASP, a plane-wave PAW code, using rev-vdW-DF2, a nonlocal van der Waals functional, with spin. DFT starts from a learned potential's guess (PET-MAD or PET-OMat) where that lies near the starting structure, and from the starting structure too where the guess goes far. A few collinear magnetic orders are tried wherever a moment survives, and the relaxation keeps the starting symmetry unless such an order lowers it. All this is at 0 K, for perfectly ordered crystals, without zero-point energy, spin–orbit coupling or a Hubbard U. VASP gives the energies, forces and stresses, and our own optimiser moves the atoms and the cell, with the stress corrected for the finite cutoff."}, "values": {"volume_Å3_per_atom": 18.58, "density_g_per_cm3": 10.27, "formation_energy_eV_per_atom": -0.705, "band_gap_eV": 0.0, "magnetic_order": "none"}, "structure": {"origin_choice": 2, "cell": {"a": 7.64}, "sites": [["La", "8a", 0.125, 0.125, 0.125], ["Rh", "16d", 0.5, 0.5, 0.5]], "relaxed_in": "rev-vdW-DF2", "starting_structure": "a measured one from the Crystallography Open Database", "before_relaxation": {"space_group": "Fd-3m", "origin_choice": 2, "cell": {"a": 7.628}, "sites": [["La", "8a", 0.125, 0.125, 0.125], ["Rh", "16d", 0.5, 0.5, 0.5]]}}, "measured": ["Measured at an unlisted temperature: a = 7.628 Å (Transactions of the Metallurgical Society of AIME 245, 1561, 1969; COD 1539384). The relaxed volume is 0.5% larger."], "notes_on_the_results": {"notes": ["Relaxed LaRh₂: space group Fd-3m, 6 atoms in the primitive cell, 18.58 Å³ per atom, 10.27 g/cm³", "Neighbours: La has 12 Rh at 3.17 Å and 4 La at 3.31 Å. Rh has 6 Rh at 2.70 Å and 6 La at 3.17 Å [icosahedron].", "Formation energy: −0.705 eV per atom, from double hcp La (space group P6_3/mmc) and fcc Rh (space group Fm-3m).", "Magnetism: no moments. No lower state came from starting with parallel spins.", "Band gap (rev-vdW-DF2): none, so it is a metal. The density of states at the Fermi level, averaged over about 0.1 eV, is 0.46 per eV per atom."]}, "run_times": {"this_calculation": ["The learned potential PET-MAD, first guess at the structure, which DFT may not use (6 atoms): 12 s on 4 vCPUs (AMD EPYC).", "VASP, rev-vdW-DF2 single point, 4 runs (6 atoms): from 57 s (6×6×6 k-mesh, light settings) to 1.8 min (6×6×6 k-mesh, spin-polarised, light settings) on 16 vCPUs (AMD EPYC), summing to 5.0 min.", "The learned potential PET-OMat, finite-difference Hessian to precondition DFT's relaxation (6 atoms): 8 s on 4 vCPUs (AMD EPYC).", "VASP, rev-vdW-DF2 relaxation (6 atoms, 6×6×6 k-mesh, 3 steps): 4.8 min on 16 vCPUs (AMD EPYC).", "VASP, rev-vdW-DF2 single point with band energies (6 atoms, 432 k-points, bands at 45 k-points): 93 s on 16 vCPUs (AMD EPYC).", "Together these used 3.0 vCPU-hours."]}}